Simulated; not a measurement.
{"formula": "FeGe", "space_group": "C2/m", "property": "surface energy and work function", "of": {"face": "(1 0 0)", "terminations": ["Ge, with 2 Fe at 0.75 Å beneath it as cut", "Ge, with Fe at 0.15 Å beneath it as cut"]}, "method": {"name": "r²SCAN on a slab", "program": "dft", "known_error": "In our r²SCAN tests on four faces of Fe and Ni, work functions were 0.25 to 1.0 eV too low, and Fe's mean surface energy matched measurement; other magnets' are untested."}, "notes": ["The slab was started in the crystal's magnetic order, and no other was tried at the face.", "The surface stress is rough: in our test on one face of a metal, it went from 0.8 to 1.9 N/m with the mesh and the thickness.", "The moments are sizes, for each element's outermost atoms, however deep those lie. Each is within a sphere whose radius is about 0.4 of its atom's shortest bond, so a change in that bond at the face changes the value by that alone.", "The cut breaks 25.1 Fe–Ge (2.48 to 2.81 Å) and 10.0 Fe–Fe (2.62 Å) bonds per nm², for the two new faces together.", "The slab's two sides differ, so its energy and stress are their means, and any pair of numbers is in the order of the terminations.", "The slab is bare and stoichiometric. A learned potential (PET-OMat) chose its cut and starting positions, from which r²SCAN relaxed it, with its middle held. A reconstruction may have been missed, and no other thickness was tried.", "The remaining notes are on the crystal's structure and ground state.", "A real form can lie above another if it is made at high pressure or temperature. DFT can also misrank two forms, as r²SCAN puts rutile above anatase, and hcp Co above bcc.", "r²SCAN puts the magnetic metals Cr, Fe and Co too low in energy beside many of their compounds, so one that has been made can seem unstable, most of all where that element is among its competing phases.", "r²SCAN can give a metal moments that are too large, or that the real one lacks, and can choose the wrong order."], "caution": "The crystal's structure or ground state is in some doubt; see the notes after the results.", "values": {"mean_surface_energy_J_per_m2": 1.22, "work_function_eV": [4.55, 4.52], "mean_tensile_surface_stress_averaged_over_directions_N_per_m": 0.5, "outer_atoms_move_out_from_slab_middle_A": [{"Ge": -0.07}, {"Ge": 0.13}], "moment_within_spheres_of_topmost_atoms_μB": [{"Fe": 2.46}, {"Fe": 2.84}], "their_moment_within_spheres_in_the_crystal_μB": [{"Fe": 2.33}, {"Fe": 2.55}]}, "structure": {"cell": {"a": 11.754, "b": 4.028, "c": 4.947, "beta": 104.42}, "sites": [["Fe", "2a", 0, 0, 0], ["Fe", "2c", 0, 0, 0.5], ["Fe", "4i", 0.2031, 0, 0.3712], ["Ge", "4i", 0.1898, 0, 0.8573], ["Ge", "4i", 0.4339, 0, 0.7076]], "relaxed_in": "r²SCAN", "starting_structure": "a calculated one from the Materials Project", "slab": {"atoms": 16, "thickness_A": 11.4, "surface_cell": {"a": 4.03, "b": 4.95, "gamma": 90.0}}}, "ground_state": {"method": "r²SCAN", "program": "dft", "energy_above_hull_meV_per_atom": 79, "magnetic_order": "ferromagnetic"}, "notes_on_the_results": {"notes": ["The remaining notes are on the crystal's structure and ground state.", "Another structure of this formula, one from the Materials Project in space group P6/mmm, lies 20 meV per atom below the crystal."]}, "run_times": {"this_property": ["The learned potential PET-OMat, first guess at the structure, which DFT may not use (8 atoms): 7 s on 4 vCPUs (AMD EPYC).", "The learned potential PET-OMat, screening and relaxations of candidate slabs, 3 runs (at most 96 atoms): from 50 s (1 face) to 2.8 min (16 faces) on 16 vCPUs, summing to 5.7 min.", "r²SCAN relaxation in a fixed cell, 3 runs (spin-polarised, cell with vacuum): from 67 s (16 atoms, 72 k-points, 6 steps) to 3.7 min (48 atoms, 30 k-points, 5 steps) on 16 vCPUs (AMD EPYC), summing to 7.7 min.", "r²SCAN single point, 6 runs (spin-polarised): from 55 s (8 atoms, 1,848 k-points) to 7.1 min (48 atoms, 55 k-points, cell with vacuum) on 16 vCPUs, summing to 15 min.", "Together these used 7.5 vCPU-hours.", "These runs were for 3 cuts of its faces together."]}}